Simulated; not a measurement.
{"formula": "LaMg2Sb2", "space_group": "P-3m1", "property": "relaxed structure and formation energy", "method": {"name": "r²SCAN+rVV10", "program": "dft", "known_error": "On compounds with a large volume per atom in our tests, it missed measured formation enthalpies by 0.06 eV per atom and volumes by 1.7% on average. Its competing phases and elements may have used any of our builds. Put on one zero, their energies agreed within 0.13 meV per atom in nine of ten, but about one magnetic run in fifty ended in another state."}, "notes": ["A learned potential took the relaxation's first steps, and DFT finished it. No distortion of lower symmetry was looked for, except any that an order of spins or orbitals brings, so the crystal may be unstable against one.", "The values with spin–orbit coupling rest on a further run, with no atom moved. All the others leave it out.", "The hull is built from a list of measured and predicted phases of these elements, in the same method. Most of those were relaxed by a learned potential and then loosely by DFT, which in a few left the potential's cell as it was.", "The states at the Fermi level are averaged over about 0.1 eV.", "The formation energy is relative to double hcp La, hcp Mg and rhombohedral Sb.", "Our list of phases has no other structure of this formula, so none was compared."], "values": {"formation_energy_eV_per_atom": -0.855, "energy_above_hull_meV_per_atom": 0, "cohesive_energy_eV_per_atom": 3.55, "band_gap_eV": 0.0, "states_at_fermi_level_per_eV_per_atom": 0.4, "unenhanced_sommerfeld_coefficient_mJ_per_K2_per_mol_of_atoms": 0.95, "density_g_per_cm3": 4.98, "volume_Å3_per_atom": 28.77, "magnetic_order": "none", "formation_energy_with_spin_orbit_eV_per_atom": -0.855, "band_gap_with_spin_orbit_eV": 0.0, "states_at_fermi_level_with_spin_orbit_per_eV_per_atom": 0.41, "dimensions_of_bonding": 3, "is_polar": false, "nearest_neighbours_Å": {"Mg–Sb": 2.82, "La–Sb": 3.32}, "neighbours": {"La": "6 Sb at 3.32 Å and 6 Mg at 3.87 Å", "Mg": "4 Sb (3 at 2.82 and 1 at 2.90 Å), 3 Mg at 3.40 Å and 3 La at 3.87 Å", "Sb": "4 Mg (3 at 2.82 and 1 at 2.90 Å) and 3 La at 3.32 Å"}, "lowest_mixture_of_other_formulas": [{"formula": "LaMg3Sb3", "space_group": "R-3", "share_of_atoms": 0.7, "formation_energy_eV_per_atom": -0.786, "structure_is_from": "Alexandria"}, {"formula": "LaSb", "space_group": "Fm-3m", "share_of_atoms": 0.2, "formation_energy_eV_per_atom": -1.52, "structure_is_from": "the Materials Project"}, {"formula": "Mg", "share_of_atoms": 0.1}], "energy_above_that_mixture_meV_per_atom": -1}, "structure": {"cell": {"a": 4.672, "c": 7.61}, "sites": [["La", "1a", 0, 0, 0], ["Mg", "2d", "1/3", "2/3", 0.3644], ["Sb", "2d", "1/3", "2/3", 0.7455]], "relaxed_in": "r²SCAN+rVV10", "before_relaxation": {"source": "a calculated one from the Alexandria database", "space_group": "P-3m1", "cell": {"a": 4.724, "c": 7.601}, "sites": [["La", "1a", 0, 0, 0], ["Mg", "2d", "1/3", "2/3", 0.3627], ["Sb", "2d", "1/3", "2/3", 0.7482]]}}, "notes_on_the_results": {"notes": ["The relaxed crystal is itself among the listed phases, one from Alexandria.", "No lower state came from starting with parallel or opposed spins."]}, "run_times": {"relaxation_and_ground_state": ["The learned potential PET-MAD, first guess at the structure, which DFT may not use (5 atoms): 14 s on 4 vCPUs (Intel Xeon).", "r²SCAN+rVV10 single point, 7 runs: from 5 s to 17 s (both of those: 5 atoms, 288 k-points, spin-polarised, light settings) on 4 vCPUs (Intel Xeon), summing to 77 s.", "r²SCAN+rVV10 single point (5 atoms, 756 k-points): 3 s on one H100 GPU.", "r²SCAN+rVV10 relaxation (5 atoms, 320 k-points, 4 steps): 7 s on 4 vCPUs (AMD EPYC 9R45).", "r²SCAN+rVV10 single point with band energies (5 atoms, 375 k-points, bands at 190 k-points): 22 s on 4 vCPUs (Intel Xeon Platinum 8259CL).", "r²SCAN+rVV10 single point with density of states (5 atoms, 144 k-points, 1,152-point k-mesh for the density of states): 7 s on 4 vCPUs (Intel Xeon 6975P-C).", "r²SCAN+rVV10+SOC single point with density of states (5 atoms, 144 k-points, 1,152-point k-mesh for the density of states): 3 s on one H100 GPU.", "Together these used 8.5 vCPU-minutes and 6 s of an H100."]}}